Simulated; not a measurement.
{"material": "amorphous As₄₆Ge₂₀Se₃₄", "nominal_atomic_percent": {"As": 46.0, "Ge": 20.0, "Se": 34.0}, "how_its_cells_were_made": "A learned potential (a NEP) cooled 6 melts of about 100 atoms (starting temperature 1200 K) at 0.7 K/ps, under 0.3 GPa, and another, PET-MAD, annealed them. VASP, in r²SCAN+rVV10 without spin, then relaxed each glass's atoms and volume at 0 K. The melts were cooled under a load, which was chosen to bring six trial glasses near their measured densities. So fast a quench leaves more disorder than a real glass has, and the composition may really crystallise or unmix.", "cell": "Number 6 of 6. One cell's values scatter about the glass's.", "atoms_in_the_cell": {"As": 46, "Ge": 20, "Se": 34}, "structure": {"method": "A learned potential's quench, last relaxed in r²SCAN+rVV10 by our DFT code.", "cubic_cell_side_angstrom": 14.118, "positions_angstrom": {"As": [[0.2, 8.9, 8.58], [9.84, 6.09, 6.79], [13.74, 9.6, 14.11], [13.73, 5.95, 1.5], [4.83, 9.28, 5.44], [4.83, 10.63, 7.55], [7.99, 7.13, 3.91], [8.27, 9.27, 6.85], [2.63, 11.96, 7.44], [12.03, 13.65, 13.9], [1.28, 11.26, 5.52], [4.4, 5.62, 12.13], [2.15, 6.94, 3.87], [2.05, 9.02, 2.54], [13.75, 9.39, 3.26], [5.87, 12.86, 10.98], [2.89, 0.06, 12.36], [5.98, 0.77, 8.17], [7.49, 6.9, 6.34], [5.01, 13.23, 13.27], [11.07, 8.78, 4.84], [1.56, 10.82, 9.36], [9.65, 10.89, 12.56], [10.35, 6.43, 4.35], [12.25, 11.18, 11.35], [3.54, 13.27, 10.14], [8.72, 9.57, 4.42], [3.7, 1.34, 9.03], [4.85, 2.34, 10.97], [12.55, 8.13, 1.54], [6.84, 0.91, 10.52], [5.32, 9.76, 9.83], [4.75, 7.8, 13.17], [10.15, 10.6, 10.12], [11.12, 0.1, 8.24], [3.8, 11.03, 13.61], [3.13, 7.67, 6.06], [12.88, 8.9, 11.93], [11.33, 5.06, 1.18], [10.6, 8.44, 7.27], [10.58, 8.54, 12.77], [4.79, 6.06, 9.73], [6.65, 7.68, 9.68], [13.95, 7.47, 4.77], [4.45, 3.93, 1.01], [3.52, 9.35, 11.69]], "Ge": [[1.51, 5.31, 8.49], [9.4, 12.7, 2.0], [6.93, 8.05, 12.15], [12.27, 0.77, 11.69], [6.75, 4.89, 12.76], [13.63, 12.1, 9.58], [1.82, 2.85, 5.88], [1.06, 8.97, 6.31], [12.92, 2.49, 4.17], [13.01, 1.27, 1.21], [12.84, 3.12, 12.41], [9.07, 12.05, 5.64], [6.14, 12.97, 3.42], [13.25, 4.91, 10.73], [1.91, 8.5, 14.04], [12.97, 11.64, 1.51], [6.07, 3.98, 9.61], [4.47, 2.01, 3.51], [3.23, 10.64, 4.12], [12.76, 3.38, 7.55]], "Se": [[8.07, 4.33, 10.86], [9.71, 13.84, 4.01], [10.03, 8.19, 10.44], [3.32, 1.09, 5.36], [0.35, 2.68, 0.02], [9.76, 0.12, 0.18], [3.34, 1.82, 1.43], [3.17, 4.44, 7.0], [0.1, 0.14, 10.46], [7.34, 10.27, 12.8], [6.66, 1.17, 3.42], [10.75, 4.04, 13.26], [4.81, 4.35, 3.4], [11.55, 3.33, 9.51], [2.02, 7.47, 9.36], [6.61, 3.12, 0.22], [12.38, 12.23, 7.56], [1.71, 12.25, 13.25], [13.62, 0.35, 3.34], [11.25, 2.94, 5.78], [0.96, 6.23, 13.67], [13.54, 5.63, 7.37], [8.06, 6.64, 13.69], [6.55, 12.17, 5.58], [8.91, 13.7, 7.54], [10.7, 10.76, 1.69], [7.23, 11.8, 1.69], [3.86, 12.57, 2.81], [11.39, 2.83, 2.28], [6.63, 3.0, 7.52], [1.3, 3.79, 10.23], [10.42, 13.86, 10.56], [0.27, 1.66, 7.19], [0.7, 3.91, 4.05]]}}, "density": {"method": "The volume that VASP's r²SCAN+rVV10 gave after the learned potential's quench.", "known_error": "It was about 4% under the measured density in 32 chalcogenide glasses and films.", "g_per_cm3": 4.48}, "thermal_conductivity": {"method": "Calculated by the harmonic theory of Allen and Feldman, in r²SCAN+rVV10 without spin, by our plane-wave PAW DFT code. That relaxed the cell's atoms again at its volume, to 0.003 eV/Å, and found its force constants by perturbation theory, at 300 eV and Γ. They were interpolated to 4×4×4 wavevectors. The long-ranged forces of the Born charges are left out in this cell, and the levels there are smeared by 0.05 eV. A mode's diffusivity sums its couplings to the others by the heat flux, and we gave that sum's delta function a Gaussian's standard deviation of 0.47 meV, which is four spacings of the lower half of the modes. The modes have Bose–Einstein statistics, and the structure is frozen at every temperature. Anharmonicity, the long free paths of sound waves, any electrons' heat and a film's interfaces are left out.", "known_error": "It usually reads low, and it failed its check on changes. For about 35 chalcogenide glasses and films at room temperature, it gave a median of about 0.75 of the measured value, and 0.6 to 1.15 for eight in ten. Most bulk selenides read about 0.7, as did Ge₂Sb₂Te₅, the best-measured film, while one laboratory's films and two Te-rich glasses mostly read high. It followed the changes among bulk Ge–Ga–Se glasses, but among like tellurides it did worse than assuming none. Other temperatures are unchecked, and many such glasses soften or crystallise below 600 K.", "at_300_k_w_per_m_k": 0.143, "along_x_y_and_z_at_300_k_w_per_m_k": [0.115, 0.144, 0.169], "by_temperature_w_per_m_k": {"100 K": 0.127, "150 K": 0.136, "200 K": 0.14, "250 K": 0.142, "300 K": 0.143, "400 K": 0.144, "500 K": 0.144, "600 K": 0.145}, "notes_on_the_results": {"cautions": ["Its response to a field was very uneven, or off by over 10% by the program's estimate, so it was run again without the field."]}}, "run_times": ["r²SCAN+rVV10 relaxation, perturbation theory with a field and Allen–Feldman sums in our DFT code (100 atoms): 1,287 s on 16 vCPUs (Intel Xeon).", "r²SCAN+rVV10 relaxation, perturbation theory and Allen–Feldman sums in our DFT code (100 atoms): 1,128 s on 16 vCPUs (AMD EPYC)."]}